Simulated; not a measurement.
{"formula": "MgZnO2", "space_group": "P3m1", "property": "point defect", "of": {"defect": "Al on Zn's site"}, "method": {"name": "HSE06 supercell at one k-point, with the atoms held where r²SCAN left them after a search in PBEsol, and corrected for its size", "program": "VASP 6.6.1, with our DFT code for the band gap and the permittivities, and pydefect 0.10.1 for the correction", "known_error": "Twenty donors' levels were 0.13 eV from measured ones on average, but the eight deeper than 0.1 eV were 0.3 off and the worst 1.2."}, "notes": ["Charges from +1 to −1 were calculated, in a supercell of 72 atoms whose images lie 9.8 Å apart. There, at one mean-value k-point, away from Γ, VASP relaxed seven defect structures with PBEsol, and then, with r²SCAN, the best at each charge that the defect held. A relaxation stops, often at its first step in the second functional, once it is predicted to gain under 4 meV more in the first or 8 meV in the second, and that gain is counted. One that runs out of steps may have up to 50 meV left. The size correction (after Kumagai and Oba) uses a static permittivity of 7.0 to 7.5 by axis.", "Only the nearest neighbours are listed, so longer bonds may be left out.", "The remaining notes are on the crystal's structure and ground state.", "The gap of an oxide of Zn, Cd, In or tetravalent Sn in r²SCAN is often half the real one."], "caution": "Some of these results are doubtful; see the notes after them.", "structure": {"cell": {"a": 3.261, "c": 5.128}, "sites": [["Mg", "1a", 0, 0, 0], ["Zn", "1b", "1/3", "2/3", 0.4939], ["O", "1a", 0, 0, 0.6131], ["O", "1b", "1/3", "2/3", 0.1078]], "relaxed_in": "r²SCAN", "starting_structure": "a calculated one from the Materials Project"}, "values": {"host_band_gap_eV": 3.54, "stable_charges": [1, 0], "transition_levels": [{"charges": "+1/0", "above_valence_band_eV": 3.46, "below_conduction_band_eV": 0.08, "kind": "shallow donor"}]}, "ground_state": {"method": "r²SCAN", "program": "our DFT code", "energy_above_hull_meV_per_atom": 53, "magnetic_order": "none"}, "notes_on_the_results": {"notes": ["VASP then ran HSE06 on two of the defect's structures and on the perfect cell, with the atoms held. Those are the states that were stable in r²SCAN or might become so, and the hybrid hasn't tested any other charge. The valence-band top is the perfect cell's highest level, moved by r²SCAN's step from its k-point to the true top, and the gap of 3.5 eV is HSE06's by our DFT code.", "As the Fermi level rises through the gap, the defect's charge goes from +1 to 0. (+1/0) is shallow: no deeper state of its electron was found, and a hydrogen-like model with a calculated band mass of 0.29 free-electron masses binds it by roughly 0.076 eV. No negative state was found to be stable in the gap.", "Counting from the valence-band top, the study from r²SCAN's energies, in the same gap, has (+1/0) shallow, about 0.076 eV from the conduction-band bottom by a hydrogen-like model.", "At a charge of +1, it has 4 O at 1.79 Å, where Zn had 4 O at 1.98 Å.", "In HSE06 some of the charge is in a band at a charge of 0, so that state is left out.", "At a charge of −1 the extra electrons spread widely from each of the search's usual starting structures that settled in PBEsol, whose conduction band lies too low. So three distorted starting structures were relaxed again at a k-point where that band lies 1.31 eV higher. None gave a settled structure with those electrons localised in the gap. A DX centre isn't ruled out.", "These further numbers aren't settled. A state at a charge of 0 isn't counted, since some of the charge is in a band. If it is counted, then by HSE06's own states, at +1 and 0, (+1/0) lies 0.27 eV inside the conduction band. The energy of so spread an electron depends on the cell. At its one k-point, the perfect crystal's lowest empty level lies 0.76 eV above the conduction-band bottom, and the electron gains up to 0.15 eV by exchange with itself.", "A shallow level's depth isn't the hybrid's own, since the model takes its mass and permittivity from the study in r²SCAN. HSE06 often makes so wide a gap too narrow, by a few tenths of an eV or, in the widest, by over 2 eV, so levels may lie further from one edge or both than is given, and one just inside the true gap may be missed.", "Another form of this crystal is 3 meV per atom lower, so this one may be unstable to a distortion that this supercell can't hold."]}, "run_times": {"this_property": ["Our DFT code, r²SCAN single point (4 atoms, 240 k-points): 5 s on 4 vCPUs (AMD EPYC).", "Our DFT code, HSE06 single point (4 atoms, 240 k-points): 8 s on 16 vCPUs (AMD EPYC).", "Our DFT code, r²SCAN single point with band energies (4 atoms, 450 k-points, bands at 4 k-points): 6 s on 4 vCPUs (AMD EPYC).", "Our DFT code, r²SCAN DFPT Γ-point phonons, permittivity and Born charges with their ground state (4 atoms, 384 k-points, further k-points of its own for the field's response): 30 s on 4 vCPUs (Intel Xeon Platinum 8488C).", "pydefect, finite-size charge corrections, 7 runs: 2 to 3 s each on 4 vCPUs, summing to 15 s.", "Its runs, timed or not, include those on the perfect crystal, and the semilocal search for the defect's structures."]}}